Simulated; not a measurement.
{"series": "Knocking atoms off bare monoclinic ZrO₂(-111), then modified (O replaced by 2 F: 4 in the cell, or 3.0 per nm²), along the normal", "what_changes": "the kicked atoms", "about": "These values are gathered from the members' own records, and the series may have further members that aren't given here. A pair of members is compared in the methods that have both. The methods disagree on it if two put it in opposite orders, each by more than any stated margin, and it's otherwise too close to tell if one is within that margin. Signs are counted likewise. A percentage is null where the mean size is within the margin. Agreement between methods doesn't show that they're right.", "quantities": [{"quantity": "the least kick that takes it off, in eV", "methods_and_checks": ["Molecular dynamics in r²SCAN in VASP, on few k-points, with each threshold found to within 3%. Where surfaces are compared, each has one site, chosen for its few bonds to the host, and beside a foreign atom if any is. It needn't be the easiest site. A group's atoms all get the same velocity, and the threshold for a recoil of just one of them could be quite different. A sample was searched again in other functionals. Three thresholds in r²SCAN were checked against electron-beam damage. A threshold's largest part is the energy to free an atom, which was checked by 24 elements' cohesive energies, without zero-point or spin–orbit terms. In r²SCAN those are a mean of 0.36 eV (6%) off, and the differences between elements 0.51 eV (25%), of which 94% have the right sign. The three thresholds meet the marks that were set beforehand, and those differences miss theirs, of 20%. Neither check has a surface of this sort, so it's unchecked."], "members": [{"member": "Zr from atom 96, with 7 bonds to F and O", "note": "ZrF₂O leaves. After a weaker kick it comes back while moving fast sideways, and might then bounce off. Its own record lists doubts.", "r²SCAN": 19.6}, {"member": "ZrF from atom 96, with 7 bonds to F, O and Zr", "note": "ZrF₂O leaves. After a weaker kick it comes back while moving fast sideways, and might then bounce off.", "r²SCAN": 17.8}]}, {"quantity": "the frozen removal energy, in eV", "methods_and_checks": ["In VASP, on few k-points. The energy to take the kicked atoms far away with every atom frozen, theirs and the slab's, as single points on the r²SCAN structure. The slab and the free atoms are each neutral, and each the lowest that a few starting spins led to. The other methods start from r²SCAN's electronic states, and only rVV10 has long-range dispersion. Nothing relaxes, so it's more than a desorption energy. It can't be measured."], "members": [{"member": "Zr from atom 96, with 7 bonds to F and O", "note": "Its own record lists doubts.", "r²SCAN": 25.02, "r²SCAN+rVV10": 25.35, "PBEsol": 25.31, "RPBE": 22.92, "HSE06": 25.46}, {"member": "ZrF from atom 96, with 7 bonds to F, O and Zr", "r²SCAN": 21.05, "r²SCAN+rVV10": 21.46, "PBEsol": 21.25, "RPBE": 18.74, "HSE06": 21.24}], "agreement": {"margin": 0.1, "all methods": {"on_each_member's_sign": {"agree": 2, "disagree": 0}, "on_each_pair's_order": {"agree": 1, "disagree": 0}}, "r²SCAN+rVV10 against r²SCAN": {"on_each_member's_sign": {"agree": 2, "disagree": 0}, "on_each_pair's_order": {"agree": 1, "disagree": 0}, "mean_difference": 0.37, "mean_absolute_difference_as_percent_of_the_mean_size": 1.6, "mean_absolute_difference_in_changes_between_members_as_percent_of_their_mean_size": 2.0}, "PBEsol against r²SCAN": {"on_each_member's_sign": {"agree": 2, "disagree": 0}, "on_each_pair's_order": {"agree": 1, "disagree": 0}, "mean_difference": 0.245, "mean_absolute_difference_as_percent_of_the_mean_size": 1.1, "mean_absolute_difference_in_changes_between_members_as_percent_of_their_mean_size": 2.3}, "RPBE against r²SCAN": {"on_each_member's_sign": {"agree": 2, "disagree": 0}, "on_each_pair's_order": {"agree": 1, "disagree": 0}, "mean_difference": -2.21, "mean_absolute_difference_as_percent_of_the_mean_size": 9.6, "mean_absolute_difference_in_changes_between_members_as_percent_of_their_mean_size": 5.3}, "HSE06 against r²SCAN": {"on_each_member's_sign": {"agree": 2, "disagree": 0}, "on_each_pair's_order": {"agree": 1, "disagree": 0}, "mean_difference": 0.315, "mean_absolute_difference_as_percent_of_the_mean_size": 1.4, "mean_absolute_difference_in_changes_between_members_as_percent_of_their_mean_size": 6.3}}}]}